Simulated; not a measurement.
{"formula": "Ba2Pt2InSn3", "space_group": "Cm", "property": "plasma frequency and Fermi velocity", "method": {"name": "r²SCAN", "program": "The DFT code and BoltzTraP2 26.3.1", "known_error": "In our tests on 28 metals, its plasma frequencies missed the measured ones by 13% in the median and were mostly too high, most of all in the magnets Fe and FeSn, at 1.7 and 2.6 times the measured."}, "notes": ["BoltzTraP2 interpolated the bands from 706 irreducible k-points. The sums over the Fermi surface are at 300 K, without spin–orbit coupling. The plasma frequency is Drude's, unscreened. All electrons are taken to have one mean free path λ, which isn't calculated. Correlations that make electrons heavier are left out."], "structure": {"cell": {"a": 12.71, "b": 4.45, "c": 7.767, "beta": 90.18}, "sites": [["Ba", "2a", 0, 0, 0], ["Ba", "2a", 0.1062, 0, 0.5039], ["Pt", "2a", 0.2708, 0, 1.0012], ["Pt", "2a", 0.8335, 0, 0.5089], ["In", "2a", 0.3896, 0, 0.3063], ["Sn", "2a", 0.3882, 0, 0.699], ["Sn", "2a", 0.7172, 0, 0.8083], ["Sn", "2a", 0.7207, 0, 0.2027]], "relaxed_in": "r²SCAN", "starting_structure": "a calculated one from the Open Quantum Materials Database"}, "values": {"plasma_frequency_eV": 3.9, "rms_fermi_velocity_1e5_m_per_s": 6.62, "resistivity_times_mean_free_path_1e-16_ohm_m2": 22.1, "lowest_plasma_frequency_eV": 3.17, "highest_plasma_frequency_eV": 4.33, "resistivity_times_mean_free_path_along_best_axis_1e-16_ohm_m2": 18.2, "resistivity_times_mean_free_path_along_worst_axis_1e-16_ohm_m2": 31.5}, "ground_state": {"method": "r²SCAN", "program": "dft", "energy_above_hull_meV_per_atom": 9, "magnetic_order": "none"}, "notes_on_the_results": {"notes": ["The plasma frequency is 4.33 eV at 3° from c, 4.10 along b and 3.17 at 3° from the normal to the bc plane, with a root mean square of 3.90. On their own k-mesh, these sums have 0.36 states per eV and atom at the Fermi level.", "The resistivity times λ is 18.2 × 10⁻¹⁶ Ω m² at 3° from c, 20.3 along b and 31.5 at 3° from the normal to the bc plane, with a harmonic mean of 22.1."]}, "run_times": {"this_property": ["r²SCAN single point with band energies, 5 runs (8 atoms, 225 k-points): from 18 s (bands at 112 k-points) to 32 s (bands at 706 k-points) on 16 vCPUs (AMD EPYC), summing to 1.9 min.", "BoltzTraP2, band interpolation and Boltzmann transport, 3 runs (8 atoms, 5 bands): from 4 s (264 irreducible k-points) to 7 s (706 irreducible k-points) on 4 vCPUs (AMD EPYC), summing to 16 s.", "Together these used 31 vCPU-minutes."]}}